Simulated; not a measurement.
{"step": "AlH3(N(CH3)3)* → AlH3* + N(CH3)3*", "covered_by": "CH3*, 10 in the cell, or 7.1 a nm²", "face": "Al₃Ti(110)", "about": "Part of a network of reactions for the thermal atomic layer deposition of Al3Ti on itself. The slab was cut from the crystal at rev-vdW-DF2's lattice (a = 3.833, c = 8.610 Å), and is 8.1 Å thick, with its lowest 57% of atoms held and Al outermost. In rev-vdW-DF2 it had the lowest surface energy of 23 endings of 9 low-index faces that aren't polar, each in its smallest cell, at chemical potentials midway between those of the film's equilibria with its two neighbouring solids. In rev-vdW-DF2's tests of this slab with Cl, CO and an adatom, a finer k-mesh than the energies' moved an energy of adsorption by up to 0.03 eV (1.9%), a wider cell (where the site was the same) by 0.007 eV (0.5%), and more held layers by 0.07 eV (4.5%), where the percentages are of those energies' mean size.", "method": "Plane-wave PAW DFT in our DFT code. rev-vdW-DF2 made the structures and vibrations, from starts that learned potentials proposed, and r²SCAN+rVV10, optB88-vdW and RPBE are single points on those structures. optB88-vdW is close kin to rev-vdW-DF2, so their agreement shows little. RPBE has no dispersion, so it binds large fragments too weakly, to the slab and to each other. A star marks what is adsorbed. Energies are electronic, with no zero-point energy unless they say so. PET-MAD ran with D3 dispersion. The slab is Al66Ti18, with its lowest 48 atoms held, in a cell of 1.40 nm² by 27.5 Å, with a dipole correction. Its k-mesh is 2×2 shifted for structures and 3×3 shifted for energies, which are extrapolated from a Gaussian smearing of 0.2 eV. Each energy had a search for lower electronic states. rev-vdW-DF2's also tested for a magnet, and the other methods have spin only where it found one. In a bond or a structure the slab's atoms are marked (s) and the layer's (l), and z is from the slab's highest atom under the layer alone. Atoms count as bonded within 1.22 times the sum of their covalent radii plus 0.1 Å, and hollows of different stacking aren't told apart. Wavenumbers are with the slab held still, so by the reduced mass the stretch of a bond to one of its atoms is too low, by up to about half where that atom is much the lighter. The layer is held still too, so the stretch of a heavy atom's bond to one of its light atoms can be several times too low. The layer's copies are spectators, and whatever the equation names is added to them. Every structure has that same count, which stay whole on the slab but are arranged anew, and its energy is taken against the layer alone, as its own search arranged it, which needn't be the lowest way. What is added can squeeze the spectators into the rest of a small cell, which can cost more than on a wide face at this coverage. Only a metal atom that is added, bare or in a complex, may bond to spectators, and not if one of its ligands is their like. Any other bond to one counts as another species, and so as another step. Whether such a layer would form, or last at a process's temperature, isn't tested here. Each reactant and product is at its lowest found, in a cell of its own with the whole layer. But AlH3(N(CH3)3)* was sought by landing the free molecule, so a lower form may lie behind a barrier. A path may pass through such a form, and the values still count from the given one.", "the_layer_alone_in_rev-vdW-DF2": {"copies_by_their_bonds": {"C to 1 Al": 10}}, "search": "The learned potential PET-MAD began 36 scans and 80 guesses with the bonds half made, tried tops in 112 further arrangements of the spectators, and refined the lowest. DFT tried 2 of its lowest paths, and a lower one may exist. Moves between sites, of the spectators too, are taken to be faster than the step.", "known_errors": ["Against 15 barriers of small molecules on Ru, Rh, Ir and NiAl, derived from measurements (three are those of functionals that match molecular beams, one of them RPBE), the mean absolute error was 0.41 eV (46% of the mean size) in rev-vdW-DF2, 0.50 (55%) in r²SCAN+rVV10, 0.35 (39%) in optB88-vdW and 0.16 (18%) in RPBE. On average rev-vdW-DF2 put the 7 from the gas 0.56 eV (77%) too low, the 5 splittings on the surface 0.29 eV (31%) too low and the 3 recombinations 0.28 eV (22%) too high. In rev-vdW-DF2, 29 differences between them of over 0.2 eV (0.87 on average) were 58% off, and 86% had the right sign. So rev-vdW-DF2 missed our pass mark (0.2 eV and 25%, with differences under 50% off and 85% right in sign). RPBE met it. Trends between faces are barely tested. No measured case had a halogen, a precursor or a large ligand, or was on Mo or a silicide.", "In all 26 whole reactions that were checked against tabulated enthalpies (of metal halides, carbonyls and RuO₄), all four methods put the way from the gaseous precursor to the film too far uphill, by a mean 1.6 to 1.9 eV a molecule (47% to 57% of the mean size). Their spread doesn't show this error, and how it's shared among the steps is unknown.", "That check is of clean faces. Among spectators only two values were checked, water's binding among O on Ru and CO's barrier to burning among O on Rh (with 0.44 of a layer, against the measured 0.5), and the mean absolute error was 0.18 eV (20% of the mean size) in rev-vdW-DF2, 0.33 (37%) in r²SCAN+rVV10, 0.18 (21%) in optB88-vdW and 0.27 (30%) in RPBE. These are too few for a pass.", "A lower arrangement may exist. A fragment that is no step's reactant has seldom had such a start.", "Of 161 random states and tops on covered faces, a search twice as long from another seed found one lower by over 0.1 eV for 29 (18%), by 1.12 eV at most, and only a higher one for 25. It found one for 1 of the 2 that had none.", "In 14 random cases with no spin in the narrower cells, VASP's r²SCAN+rVV10 gave the saddles' heights over their two ends within 0.008 eV of this program's on average (1.0% of their mean size), and 0.04 eV at worst."], "outcome": "The top is a saddle that was converged on DFT's forces, with a negative curvature along its mode. DFT relaxations from its two sides gave the structures before and after it. Those could stop at 0.05 eV/Å, so either may be a shelf and no true minimum.", "top_above_the_reactants_eV": {"covered": {"rev-vdW-DF2": 0.25, "r²SCAN+rVV10": 0.35, "optB88-vdW": 0.28, "RPBE": -0.15, "range": "0.50 eV, 194% of their mean size (0.10 eV without RPBE)"}, "clean": {"rev-vdW-DF2": 0.57, "r²SCAN+rVV10": 0.7, "optB88-vdW": 0.54, "RPBE": 0.46}}, "top_above_the_free_molecule_eV": {"covered": {"rev-vdW-DF2": -0.63, "r²SCAN+rVV10": -0.79, "optB88-vdW": -0.62, "RPBE": 0.72, "range": "1.51 eV, 219% of their mean size (0.17 eV without RPBE)", "signs": "differ, but only by RPBE's"}, "clean": {"rev-vdW-DF2": -0.89, "r²SCAN+rVV10": -0.98, "optB88-vdW": -0.84, "RPBE": -0.17}}, "rise_of_the_top_from_the_clean_face_eV": {"rev-vdW-DF2": 0.26, "r²SCAN+rVV10": 0.18, "optB88-vdW": 0.23, "RPBE": 0.89, "range": "0.71 eV, 182% of their mean size (0.08 eV without RPBE)", "signs": "agree"}, "entrance": "PET-MAD pressed the molecule through the layer onto the slab and lifted it off in several ways, and DFT relaxed only the highest point of the lowest one or two, with the height of its centre held and springs that keep its bonds from stretching far, which can raise it. A point whose layer then moved by over 0.8 Å is passed over, so the easiest way in may be lower. It lay 3.4 Å from the slab, and at -0.15 eV against the free molecule in rev-vdW-DF2. So no clear barrier over the gas was seen, but the potential may hide one further in. The layer moved by up to 0.6 Å in that relaxation, so a point further in may lie higher.", "rates": {"about": "By transition-state theory, at kT/h over the highest in free energy of the top and the two sides, with no tunnelling, diffusion or count of equivalent paths. Where two fragments meet, a constant is per site, and is to be multiplied by both coverages. The adsorbate's atoms vibrate harmonically on a rigid slab, with imaginary modes and those under 50 cm⁻¹ raised to that, which understates the entropy of what is loosely bound. They leave out the layer's own vibrations and the entropy of its arrangements. The products apart have no energy here, so no rise to them is counted.", "°C": [200, 300, 400], "forward": {"rev-vdW-DF2_zero_point_change_to_the_top_eV": -0.06, "rev-vdW-DF2_prefactor_over_the_top_at_300_°C_per_s": "2.9e+13", "log10_rate_constant_per_s": {"rev-vdW-DF2": [11.4, 11.8, 12.1], "r²SCAN+rVV10": [10.3, 10.9, 11.3], "optB88-vdW": [11.1, 11.6, 11.9], "RPBE": [13.0, 13.1, 13.1], "range": [2.7, 2.2, 1.8], "range_without_RPBE": [1.1, 0.9, 0.8]}}, "from_the_gas": {"about": "Of an ideal gas that is trapped at every collision, and then either leaves or takes this step, on 15 sites a nm². It assumes a free way to where the path begins, which may be a ready hole in the layer, so the real chance may be orders of magnitude lower.", "collisions_per_site_and_s_at_10_Pa": [8600.0, 7800.0, 7200.0], "log10_chance_per_collision_if_the_way_in_is_free": {"rev-vdW-DF2": [0.0, -0.1, -0.3], "r²SCAN+rVV10": [0.0, 0.0, 0.0], "optB88-vdW": [0.0, -0.1, -0.3], "RPBE": [-15.3, -13.4, -12.0], "range": [15.3, 13.4, 12.0], "range_without_RPBE": [0.0, 0.1, 0.3]}}}, "in_rev-vdW-DF2": {"apart": {"AlH3(N(CH3)3)*": "Al to 3 Al and 1 Ti; H to 1 Ti; H to 1 Al"}, "along_the_path": {"before": {"eV_against_the_top_on_the_structures_mesh": -0.22, "parting_Al1–N6_Å": 2.21, "bonded": "Al to 2 Al and 1 Ti; H to 1 Ti; H to 1 Al (×2)"}, "top": {"eV_against_the_top_on_the_structures_mesh": 0.0, "parting_Al1–N6_Å": 3.02, "bonded": "Al to 3 Al and 1 Ti; H to 1 Ti; H to 1 Al"}, "after": {"eV_against_the_top_on_the_structures_mesh": -0.04, "parting_Al1–N6_Å": 3.94, "bonded": "Al to 3 Al and 1 Ti; H to 1 Ti; H to 1 Al"}}, "at_the_top": {"bonds_to_the_slab_Å": {"Al1–Al(s)": [2.62, 2.84, 2.97], "Al1–Ti(s)": [2.75], "H15–Ti(s)": [1.91], "H17–Al(s)": [1.77]}, "own_bonds_Å": {"C2–N6": 1.47, "N6–C7": 1.47, "N6–C11": 1.47, "Al1–H15": 1.75, "Al1–H16": 1.58, "Al1–H17": 1.71}, "bader_charge_e": "not given, as its basins were doubtful", "work_function_eV": {"the_layer_alone": 4.74, "with_it": 4.25}, "wavenumbers_cm-1": "24i 52 71 76 133 143 168 177 235 256 287 293 304 414 424 427 431 598 692 814 1005 1010 1031 1080 1085 1116 1157 1180 1213 1239 1242 1377 1391 1392 1426 1431 1433 1434 1455 1458 1461 1927 2857 2859 2868 2985 2987 2991 3031 3038 3039", "to_the_nearest_spectators_Å": ["H17–H(l) 2.21", "H10–H(l) 2.51", "H9–H(l) 2.62"], "structure_Å": "Al1 0.00 0.00 1.10; C2 -0.02 -1.10 4.53; H3 -0.51 -2.03 4.21; H4 1.01 -1.11 4.14; H5 0.03 -1.09 5.64; N6 -0.74 0.07 4.02; C7 -2.11 0.05 4.55; H8 -2.11 0.06 5.66; H9 -2.67 0.93 4.20; H10 -2.64 -0.85 4.22; C11 -0.05 1.28 4.46; H12 0.02 1.33 5.57; H13 -0.58 2.17 4.11; H14 0.97 1.29 4.05; H15 -1.59 0.03 0.38; H16 0.91 -0.94 1.99; H17 0.33 1.66 1.35; Ti(s) -1.04 -0.11 -1.44; Al(s) 1.70 -0.05 -1.33; Al(s) 0.32 2.16 -0.35; Al(s) 0.36 -2.34 -0.47; H(l) 1.97 2.79 2.31; H(l) -4.01 -1.39 2.20; H(l) -4.04 0.85 1.97"}}, "notes": ["Where a top lies below the reactants or the products, the barrier is only the rise to the higher of those.", "In RPBE the reactant lies above the free molecule at this structure, so barriers and rates from that state mean little there."], "doubts": ["Some of these results are doubtful; see the notes after them."], "notes_on_the_results": {"doubts": ["In rev-vdW-DF2 1 of 7 starts of AlH3(N(CH3)3)* didn't stay as they were. The lowest of those moved an atom of the surface by 2.1 Å, 0.43 eV below the given state, which may be short-lived.", "The layer itself may not last. In rev-vdW-DF2 a structure of it in which one of the slab's atoms left its site lay 0.38 eV lower, and was set aside."]}, "run_times": ["a search for a fragment's layers with the learned potential PET-MAD (172 atoms): 10,396 s on 16 vCPUs (AMD EPYC).", "anneals by molecular dynamics, and relaxations with a learned potential, and not DFT (124 atoms): 43 s on one shared H100.", "relaxations with a learned potential, and not DFT (124 atoms): 2 s on one shared H100.", "rev-vdW-DF2 relaxation of a slab in our DFT code, 5 runs (124 atoms): 133 to 388 s each on 16 vCPUs (AMD EPYC, Intel Xeon).", "rev-vdW-DF2 single point on a slab in our DFT code, with a search for lower electronic states, 4 runs (124 to 141 atoms): 44 to 541 s each on 16 vCPUs (AMD EPYC, Intel Xeon).", "a search for a fragment's poses with the learned potential PET-MAD (101 atoms): 839 s on 16 vCPUs (AMD EPYC).", "a search for a step's saddles with the learned potential PET-MAD, 2 runs (101 to 141 atoms): 3,640 to 6,899 s each on 16 vCPUs (Intel Xeon).", "a search for a fragment's poses among spectators with the learned potential PET-MAD (141 atoms): 2,048 s on 16 vCPUs (AMD EPYC).", "rev-vdW-DF2 search for a saddle and its ends in our DFT code, with the learned potential PET-MAD choosing the steps (141 atoms): 1,231 s on 16 vCPUs (Intel Xeon).", "r²SCAN+rVV10 single point on a slab in our DFT code, with a search for lower electronic states, 2 runs (124 to 141 atoms): 123 to 326 s each on 16 vCPUs (AMD EPYC, Intel Xeon).", "optB88-vdW single point on a slab in our DFT code, with a search for lower electronic states, 2 runs (124 to 141 atoms): 41 to 75 s each on 16 vCPUs (AMD EPYC, Intel Xeon).", "RPBE single point on a slab in our DFT code, with a search for lower electronic states, 2 runs (124 to 141 atoms): 42 to 119 s each on 16 vCPUs (AMD EPYC, Intel Xeon).", "rev-vdW-DF2 force constants of an adsorbate by finite differences in our DFT code, 3 runs (141 atoms): 798 to 1,895 s each on 16 vCPUs (Intel Xeon)."]}